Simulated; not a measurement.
{"formula": "AgAsO2", "space_group": "C2", "property": "lattice thermal conductivity", "of": {"temperature_K": 300}, "method": {"name": "the phonons' Boltzmann equation with three-phonon, four-phonon and isotope scattering, and wave-like tunnelling between branches, on forces from r²SCAN", "program": "The DFT code, phono3py 4.13 and FourPhonon 1.3, with our own scripts for the force constants", "known_error": "In our test of r²SCAN near 300 K on 7 crystals with such strongly damped phonons, it was typically a factor of 1.4 from the measured value, and mostly too low."}, "notes": ["The crystal is taken as perfectly ordered, and any mixing of its elements on one kind of site, as in a solid solution, would usually lower the conductivity, and greatly if their masses differ widely.", "The conductivity is a mean over directions, for the perfect lattice as it is at 0 K, whether or not that survives to this temperature.", "The force constants were fitted to the forces in 178 randomly displaced supercells, with Born charges found by perturbation theory with r²SCAN.", "The strongest bonds set the cubic forces' share, which says little of a loosely held atom.", "The carriers' medians are weighted by the heat that each mode carries, and that of the free path needn't be the product of the other two. These medians follow whichever modes still carry the heat, so more scattering can raise them.", "Branches are counted from the lowest at each wavevector.", "The phonons' mesh has 1,170 wavevectors, and a listed mode's share of the heat is that of all its equivalent wavevectors together. The modes nearest Γ also stand for the longer waves that the mesh misses, so their shares, and those of the lowest frequencies, depend on the mesh. The four-phonon rates are sampled at random, so the lifetime and share of a mode that is scattered mostly that way can be far off.", "Tunnelling between branches is in the conductivity, and is left out of the shares of the heat and of the medians.", "Wavevectors q are in the reciprocal axes of the conventional cell.", "The remaining notes are on the crystal's structure and ground state.", "r²SCAN puts Cu's and Ag's filled d levels too high, so such a compound's gap is typically 0.8 to 1.5 eV too narrow, and can close."], "caution": "Some of these results are doubtful; see the notes after them.", "structure": {"cell": {"a": 9.373, "b": 4.515, "c": 6.743, "beta": 110.75}, "sites": [["Ag", "4c", 0.1142, 0, 0.3272], ["As", "4c", 0.1657, 0.9406, 0.8324], ["O", "4c", 0.2131, 0.5579, 0.9033], ["O", "4c", 0.2255, 0.4964, 0.3197]], "relaxed_in": "r²SCAN", "starting_structure": "a calculated one from the Materials Project"}, "values": {"conductivity_W_per_m_K": 1.3, "conductivity_by_axis_W_per_m_K": {"a": 1.2, "b": 1.3, "c": 1.3}, "isotopically_pure_conductivity_W_per_m_K": 1.3, "conductivity_in_100_nm_grains_W_per_m_K": 1.1, "conductivity_by_axis_within_one_100_nm_grain_W_per_m_K": {"a": 0.9, "b": 1.1, "c": 1.1}, "frequency_below_which_heat_is_carried_in_100_nm_grains_cm-1": {"50%": 38, "90%": 522}, "percent_of_heat_by_the_lowest_three_branches_in_100_nm_grains": 66, "lattice_thermal_diffusivity_mm2_per_s": 0.64, "isochoric_heat_capacity_MJ_per_m3_K": 2.02, "heat_carriers": {"median_free_path_nm": 15, "median_speed_km_per_s": 1.8, "median_lifetime_ps": 7.6, "percent_of_heat_capacity_that_carries_half_the_heat": 0.79}, "frequency_below_which_heat_is_carried_cm-1": {"50%": 31, "90%": 463}, "percent_of_heat_by_frequency_cm-1": {"0 to 100": 81, "100 to 200": 5, "200 to 300": 1, "300 to 400": 2, "400 to 500": 2, "500 to 600": 3, "600 to 700": 5, "over 700": 2}, "percent_of_heat_by_branch": {"1": 30, "2": 25, "3": 18, "4": 2, "5": 3, "6": 1, "7 to 24": 21}, "modes_that_carry_the_most_heat": [{"branch": 3, "at": "q = (0, 0, 1/9)", "equivalent_wavevectors": 2, "frequency_cm-1": 22, "speed_km_per_s": 3.6, "lifetime_ps": 31, "percent_of_heat": 3.4}, {"branch": 1, "at": "q = (1/5, 0, 0)", "equivalent_wavevectors": 2, "frequency_cm-1": 9, "speed_km_per_s": 1.4, "lifetime_ps": 120, "percent_of_heat": 2.4}, {"branch": 1, "at": "q = (1/5, 1/13, 0)", "equivalent_wavevectors": 4, "frequency_cm-1": 16, "speed_km_per_s": 2.1, "lifetime_ps": 33, "percent_of_heat": 2.4}, {"branch": 1, "at": "q = (0, 0, 1/9)", "equivalent_wavevectors": 2, "frequency_cm-1": 9, "speed_km_per_s": 2.1, "lifetime_ps": 65, "percent_of_heat": 2.2}, {"branch": 3, "at": "q = (1/5, 0, −1/9)", "equivalent_wavevectors": 2, "frequency_cm-1": 26, "speed_km_per_s": 3.4, "lifetime_ps": 18, "percent_of_heat": 2.1}, {"branch": 1, "at": "q = (0, 1/13, 1/9)", "equivalent_wavevectors": 4, "frequency_cm-1": 13, "speed_km_per_s": 1.9, "lifetime_ps": 38, "percent_of_heat": 2.1}, {"branch": 2, "at": "q = (0, 0, 1/9)", "equivalent_wavevectors": 2, "frequency_cm-1": 11, "speed_km_per_s": 1.9, "lifetime_ps": 64, "percent_of_heat": 1.8}, {"branch": 2, "at": "q = (0, 1/13, 0)", "equivalent_wavevectors": 2, "frequency_cm-1": 14, "speed_km_per_s": 2.2, "lifetime_ps": 39, "percent_of_heat": 1.6}], "heat_capacity_weighted_anharmonic_linewidth_percent_of_frequency": 7.1, "cubic_forces_at_classical_thermal_displacements_percent_of_harmonic": 18, "four_phonon_percent_of_heat_carrying_phonons_scattering": 22, "tunnelling_percent_of_conductivity": 17}, "ground_state": {"method": "r²SCAN", "program": "dft", "energy_above_hull_meV_per_atom": 53, "magnetic_order": "none"}, "notes_on_the_results": {"notes": ["The conductivity would be 25% higher without four-phonon scattering, and unchanged in the relaxation-time approximation.", "Our own correction for the longest sound waves, which phono3py's mesh samples poorly, gives 12% of the conductivity.", "The grains' walls are taken to scatter every phonon. The conductivity in grains includes 0.22 W/(m K) of tunnelling, which was calculated again with the walls' scattering added to the modes' widths. The values by axis within one grain include tunnelling.", "Tunnelling isn't calculated again for the mean values without four-phonon scattering and with one isotope of each element, but is held at 0.22 W/(m K).", "By the fitted force constants, the lowest optical mode at Γ is 52 cm⁻¹, with 79% of its kinetic energy on Ag and 15% on As; and the lowest mode of the waves that double the cell, at the zone-boundary point q = (1, 0, 0), is 28 cm⁻¹, moving the atoms mostly along c, with 65% of its kinetic energy on Ag, 21% on As and 14% on O. Under 40 cm⁻¹ the fit can be off by tens of cm⁻¹, and can hide a weak instability. A mode can be low because its atoms are heavy, so these shares needn't show which atom is held most loosely.", "At 300 K its phonons are strongly damped. Heat then also shifts their frequencies, which is left out, and can change the value by a third or more.", "A separate calculation of its harmonic spectrum, by frozen waves, found no imaginary mode at its own wavevectors."]}, "run_times": {"this_property": ["Drawing of randomly displaced supercells: 2 s on 4 vCPUs (AMD EPYC).", "r²SCAN single point, 182 runs: from 4 s (24 atoms, 6 k-points) to 42 s (40 atoms, 6 k-points) on 4 vCPUs, summing to 52 min.", "r²SCAN DFPT permittivity and Born charges with their ground state (8 atoms, 120 k-points, further k-points of its own for the field's response): 18 s on 4 vCPUs (AMD EPYC 9R45).", "phono3py and FourPhonon, phonon Boltzmann transport with three-phonon scattering and randomly sampled four-phonon processes, after a fit of force constants to given forces (8 atoms, 1,170 three-phonon q-points): 5.1 min on 16 vCPUs (AMD EPYC).", "Together these used 4.8 vCPU-hours."]}}